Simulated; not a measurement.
{"formula": "SrIn2Se4", "space_group": "Fddd", "property": "surface energy and band edges", "of": {"face": "(0 1 1)", "terminations": ["4 Se, with In at 0.56 Å, In at 1.24 Å and 2 Sr at 1.41 Å beneath it as cut", "4 Se, with In at 0.57 Å, In at 1.22 Å and Sr at 1.36 Å beneath it as cut"]}, "method": {"name": "r²SCAN+rVV10 on a slab, with HSE06 for the band edges that are marked so", "program": "dft", "known_error": "In our tests on ten faces, ionisation energies were on average 0.4 eV off in HSE06 and 0.8 in r²SCAN, and up to 1.1 and 1.7 too low (MgO), and seven faces' affinities 0.3 and 0.4 eV off on average, and up to 0.9 and 1.2; the surface energy is untested."}, "notes": ["The band edges are the crystal's own, and leave out the face's states in the gap, which either side may hold.", "The cut breaks 7.6 Sr–Se (3.21 to 3.34 Å) and 1.9 In–Se (2.63 Å) bonds per nm², for the two new faces together.", "The slab's two sides differ, so its energy and stress are their means, and any pair of numbers is in the order of the terminations.", "The slab is bare and stoichiometric. A learned potential (PET-OMat) chose its cut and starting positions, from which r²SCAN+rVV10 relaxed it, with its middle held. A reconstruction may have been missed.", "The remaining notes are on the crystal's structure and ground state.", "The gap in r²SCAN+rVV10 is typically 20 to 30% too narrow, by our tests."], "caution": "Some of these results are doubtful; see the notes after them.", "structure": {"origin_choice": 2, "cell": {"a": 13.551, "b": 21.907, "c": 21.977}, "sites": [["Sr", "8a", 0.125, 0.125, 0.125], ["Sr", "8b", 0.125, 0.125, 0.625], ["Sr", "16f", 0.125, 0.3722, 0.125], ["In", "32h", 0.0883, 0.0001, 0.9458], ["In", "32h", 0.1248, 0.2506, 0.4888], ["Se", "32h", 0.0014, 0.0901, 0.4999], ["Se", "32h", 0.0012, 0.3409, 0.2498], ["Se", "32h", 0.0094, 0.0014, 0.1577], ["Se", "32h", 0.0178, 0.2514, 0.5889]], "relaxed_in": "r²SCAN+rVV10", "starting_structure": "a calculated one from the Materials Project", "slab": {"atoms": 168, "thickness_A": 23.3, "surface_cell": {"a": 13.55, "b": 15.52, "gamma": 90.0}}}, "values": {"mean_surface_energy_J_per_m2": 0.44, "ionisation_energy_eV": [6.29, 6.28], "electron_affinity_eV": [4.16, 4.14], "ionisation_energy_hse06_eV": [6.54, 6.53], "electron_affinity_hse06_eV": [3.99, 3.97], "filled_surface_states_above_valence_top_eV": 0.15, "mean_tensile_surface_stress_averaged_over_directions_N_per_m": 0.6, "outer_atoms_move_out_from_slab_middle_A": [{"Se": {"least": -0.07, "greatest": 0.11}}, {"Se": {"least": -0.02, "greatest": 0.09}}]}, "ground_state": {"method": "r²SCAN+rVV10", "program": "dft", "energy_above_hull_meV_per_atom": 0, "magnetic_order": "none"}, "notes_on_the_results": {"notes": ["Relaxing forms new In–Se bonds of 2.69 Å in place of severed ones.", "It moves In atoms by up to 1.1 Å, so the values are of a face that has rearranged, and may no longer end as it was cut."]}, "run_times": {"this_property": ["The learned potential PET-OMat, first guess at the structure, which DFT may not use (56 atoms): 14 s on 4 vCPUs (Intel Xeon).", "The learned potential PET-OMat, screening and relaxations of candidate slabs, 4 runs: from 75 s (at most 128 atoms, 1 face) to 10 min (at most 128 atoms, 9 faces) on 16 vCPUs (AMD EPYC), summing to 25 min.", "r²SCAN+rVV10 single point, 28 runs: from 9 s (56 atoms, 1 k-point, cell with vacuum) to 5.7 min (112 atoms, 25 k-points, cell with vacuum) on 16 vCPUs, summing to 40 min.", "r²SCAN+rVV10 single point (168 atoms, 16 k-points, cell with vacuum): 18 min on 32 vCPUs (Intel Xeon).", "r²SCAN+rVV10 relaxation in a fixed cell, 10 runs (4 k-points, cell with vacuum): from 52 s (56 atoms, 5 steps) to 4.8 min (168 atoms, 7 steps) on 16 vCPUs, summing to 23 min.", "r²SCAN+rVV10 single point with band energies, 7 runs: from 14 s (56 atoms, 4 k-points, bands at 1 k-point) to 15 min (112 atoms, 4 k-points, bands at 14 k-points, cell with vacuum) on 16 vCPUs, summing to 45 min.", "HSE06 single point with band energies (56 atoms, 4 k-points, bands at 2 k-points): 63 s on 32 vCPUs (AMD EPYC).", "HSE06 single point, 5 runs (1 k-point, cell with vacuum): from 46 s (56 atoms) to 2.8 min (112 atoms) on 16 vCPUs (AMD EPYC), summing to 6.3 min.", "Together these used 47 vCPU-hours.", "These runs were for 7 cuts of its faces together."]}}